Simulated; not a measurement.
{"formula": "BaAg2Se2", "space_group": "C2/c", "property": "spin–orbit splittings at the band edges", "method": {"name": "r²SCAN with spin–orbit coupling", "program": "dft", "known_error": "In our tests on 11 semiconductors with no atom heavier than tellurium, r²SCAN's split-off energies were typically 5% under the measured ones (in Carrier and Wei, arXiv:cond-mat/0403409), while its gaps are usually too narrow, and its spin splittings have had only one test against measurement (Sakano et al., arXiv:1205.3005)."}, "notes": ["The bands, and so the gap, were made self-consistent with spin–orbit coupling, with no atom moved.", "The crystal has an inversion, which with time reversal keeps every level twofold, so no band's spins are split.", "Coordinates of k are in the reciprocal axes of the conventional cell.", "The remaining notes are on the crystal's structure and ground state.", "r²SCAN+rVV10 puts Cu's and Ag's filled d levels too high, so such a compound's gap is typically 0.6 to 1.1 eV too narrow, and can close."], "caution": "The crystal's structure or ground state is in some doubt; see the notes after the results.", "values": {"r²SCAN_gap_without_the_coupling_eV": 1.46, "r²SCAN_gap_with_the_coupling_eV": 1.46, "valence_top_at": "near k = (0.29, 0, −0.3)", "conduction_bottom_at": "Γ", "valence_spin_splitting_meV": 0, "valence_spin_splitting_coefficient_α_eV_Å": 0, "conduction_spin_splitting_meV": 0, "conduction_spin_splitting_coefficient_α_eV_Å": 0}, "structure": {"cell": {"a": 5.086, "b": 16.735, "c": 6.633, "beta": 96.84}, "sites": [["Ag", "8f", 0.2347, 0.065, 0.1504], ["Ba", "4e", 0, 0.3183, 0.25], ["Se", "4e", 0, 0.6928, 0.25], ["Se", "4e", 0, 0.9354, 0.25]], "relaxed_in": "r²SCAN+rVV10", "starting_structure": "a calculated one from the Alexandria database"}, "ground_state": {"method": "r²SCAN+rVV10", "program": "dft", "energy_above_hull_meV_per_atom": 55, "magnetic_order": "none"}, "notes_on_the_results": {"notes": ["Without the coupling, neither edge is a threefold level that lies clear of the other bands, so no split-off energy is given.", "The remaining notes are on the crystal's structure and ground state.", "The crystal lies 55 meV per atom above another structure of this formula, one built by analogy with a form of BaAg₂Te₂, in space group Pnma."]}, "run_times": {"this_property": ["r²SCAN single point, 2 runs (10 atoms): 6 s (36 k-points) and 21 s (162 k-points) on 4 vCPUs (AMD EPYC).", "r²SCAN single point with band energies (10 atoms, 36 k-points, bands at 101 k-points): 13 s on 16 vCPUs (AMD EPYC).", "r²SCAN single point with band energies, 2 runs (10 atoms, 36 k-points): 11 s (bands at 15 k-points) and 14 s (bands at 24 k-points) on 4 vCPUs (AMD EPYC).", "r²SCAN+SOC single point with band energies (10 atoms, 36 k-points, with a search for the band edges over many further k-points): 15 s on 16 vCPUs (AMD EPYC).", "Together these used 11 vCPU-minutes."]}}